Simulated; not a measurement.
{"formula": "C9H6BrNO", "space_group": "C2/c", "property": "electric field gradients and quadrupole couplings", "method": {"name": "r²SCAN+rVV10", "program": "dft", "known_error": "In our tests on 74 crystals, 83 quadrupole couplings of various elements lay typically 10% from the measured ones, and within 25% four times in five, though small ones can be far off."}, "notes": ["The gradients are for atoms at rest. Vzz is the tensor's principal value of largest size. A coupling is the size of eQVzz/h, for the isotope's tabulated quadrupole moment Q (Stone, IAEA, INDC(NDS)-0833, 2021). A site's number counts its element's sites in the structure's order.", "Our tests had no ²H, and no ¹⁴N in a molecule. Where water or a CH₃, NH₃ or NH₄ group turns, a measured coupling is an average, and can be far smaller.", "The remaining notes are on the crystal's structure and ground state.", "In a crystal of molecules, the gap in r²SCAN+rVV10 was typically 35 to 45% narrower than by G₀W₀ in our tests."], "caution": "Some of these results are doubtful; see the notes after them.", "structure": {"cell": {"a": 25.694, "b": 3.899, "c": 16.315, "beta": 112.22}, "sites": [["C", "8f", 0.0333, 0.0772, 0.1196], ["C", "8f", 0.0782, 0.1816, 0.0962], ["C", "8f", 0.093, 0.1625, 0.7504], ["C", "8f", 0.0997, 0.3364, 0.8308], ["C", "8f", 0.132, 0.1051, 0.1527], ["C", "8f", 0.1413, 0.0735, 0.732], ["C", "8f", 0.1538, 0.4251, 0.8862], ["C", "8f", 0.1954, 0.1653, 0.7921], ["C", "8f", 0.2013, 0.3411, 0.868], ["H", "8f", 0.0099, 0.1305, 0.4235], ["H", "8f", 0.0209, 0.2817, 0.8189], ["H", "8f", 0.0703, 0.3174, 0.0347], ["H", "8f", 0.1677, 0.1809, 0.1367], ["H", "8f", 0.232, 0.0907, 0.7783], ["H", "8f", 0.2424, 0.4124, 0.9154], ["O", "8f", 0.0564, 0.4143, 0.8528], ["N", "8f", 0.0402, 0.0882, 0.6936], ["Br", "8f", 0.1632, 0.3495, 0.4936]], "relaxed_in": "r²SCAN+rVV10", "starting_structure": "a measured one from the Crystallography Open Database"}, "values": {"sites": {"C1": {"Vzz_1e21_V_per_m2": 3.14, "asymmetry": 0.58}, "C2": {"Vzz_1e21_V_per_m2": 2.89, "asymmetry": 0.12}, "C3": {"Vzz_1e21_V_per_m2": -1.65, "asymmetry": 0.92}, "C4": {"Vzz_1e21_V_per_m2": -2.76, "asymmetry": 0.12}, "C5": {"Vzz_1e21_V_per_m2": 3.58, "asymmetry": 0.22}, "C6": {"Vzz_1e21_V_per_m2": 2.76, "asymmetry": 0.18}, "C7": {"Vzz_1e21_V_per_m2": 3.35, "asymmetry": 0.68}, "C8": {"Vzz_1e21_V_per_m2": 1.89, "asymmetry": 0.39}, "C9": {"Vzz_1e21_V_per_m2": 2.81, "asymmetry": 0.38}, "H1": {"Vzz_1e21_V_per_m2": 2.77, "asymmetry": 0.08, "isotope": "2H", "quadrupole_coupling_size_MHz": 0.191, "highest_NQR_line_MHz": 0.147}, "H2": {"Vzz_1e21_V_per_m2": 2.33, "asymmetry": 0.13, "isotope": "2H", "quadrupole_coupling_size_MHz": 0.161, "highest_NQR_line_MHz": 0.126}, "H3": {"Vzz_1e21_V_per_m2": 2.82, "asymmetry": 0.06, "isotope": "2H", "quadrupole_coupling_size_MHz": 0.195, "highest_NQR_line_MHz": 0.149}, "H4": {"Vzz_1e21_V_per_m2": 2.84, "asymmetry": 0.04, "isotope": "2H", "quadrupole_coupling_size_MHz": 0.196, "highest_NQR_line_MHz": 0.149}, "H5": {"Vzz_1e21_V_per_m2": 2.89, "asymmetry": 0.09, "isotope": "2H", "quadrupole_coupling_size_MHz": 0.2, "highest_NQR_line_MHz": 0.154}, "H6": {"Vzz_1e21_V_per_m2": 2.85, "asymmetry": 0.07, "isotope": "2H", "quadrupole_coupling_size_MHz": 0.197, "highest_NQR_line_MHz": 0.151}, "O": {"Vzz_1e21_V_per_m2": 14.7, "asymmetry": 0.5, "isotope": "17O", "quadrupole_coupling_size_MHz": 9.07, "highest_NQR_line_MHz": 2.6}, "N": {"Vzz_1e21_V_per_m2": -8.23, "asymmetry": 0.15, "isotope": "14N", "quadrupole_coupling_size_MHz": 4.07, "highest_NQR_line_MHz": 3.2}, "Br": {"Vzz_1e21_V_per_m2": 74.3, "asymmetry": 0.11, "Vzz_axis": "towards a neighbouring C", "isotope": "79Br", "quadrupole_coupling_size_MHz": 555, "highest_NQR_line_MHz": 278}}}, "ground_state": {"method": "r²SCAN+rVV10", "program": "dft", "energy_above_hull_meV_per_atom": 292, "magnetic_order": "none"}, "notes_on_the_results": {"notes": ["Among the atoms of Br, Vzz lies along 2 different directions.", "By Löwdin's projections, Br's p orbital along the axis of Vzz holds 1.21 electrons, and the two across it 1.94 each on average. These counts move charge from anions to cations, so they compare only between sites with like neighbours, and to about 0.03 electron. In our tests such counts followed large changes of a gradient, but not always those of about 10%.", "Where the asymmetry is near 1, Vzz's sign and axis say little.", "The remaining notes are on the crystal's structure and ground state.", "Its volume ends 6% smaller than in the measured structure from which it began. The calculation leaves out thermal and zero-point expansion."]}, "run_times": {"this_property": ["r²SCAN+rVV10 single point with electric field gradients (72 atoms, 60 k-points): 23 s on 16 vCPUs (Intel Xeon).", "r²SCAN+rVV10 single point (72 atoms, 60 k-points): 43 s on 16 vCPUs (Intel Xeon).", "Together these used 18 vCPU-minutes."]}}